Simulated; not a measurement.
{"material": "amorphous SiO₂/largely crystalline HfO₂ with an oxide layer of 50% Ge and 50% Rb, at 3.6×10¹⁴ cations/cm²", "family": "thinner and thicker dipole layers between amorphous silica and largely crystalline hafnia", "design": {"dopant": "Rb", "codopant": "Ge", "share": 50, "cations": 4}, "added_cations_1e14_per_cm2": {"Ge": 1.81, "Rb": 1.81}, "method": "Learned potentials made this structure. NEP89 quenched the two films, and PET-MAD relaxed them, and then, with every mass set to 25 u, melted the middle of the stack at 5000 K, held it at 3200 K for 4.5 ps, cooled it to 1400 K in 9 ps and then to 100 K, and relaxed it. r²SCAN at 500 eV (PAW, Γ point, dipole correction) then relaxed it for up to 12 steps, towards 0.12 eV/Å. Atoms tagged 0 stayed where the potentials put them, and those tagged 2 moved as one body. The undoped stacks' and crystalline oxides' values were calculated beforehand in the DFT code, with the same PAW files. A threshold shift is the vacuum step of a blank, which is the same stack with a layer of HfO₂, less this stack's. The blank's layer has as many cations as this one. What HSE06 adds to the blank is taken from a blank with eight. No cell was tested for whether bonds still join the silica to the hafnia.", "check_against_measurements": "At this dose the method failed its check. With La, Al and Y, mean shifts from the blank were 0.165 V off, where predicting no shift gives 0.166, though the three came out in the measured order. From the stack with no layer, which wasn't the check's zero, they were 0.05 V off. The measured values were interpolated or scaled from other doses, and the other elements and quantities are unchecked at this one. No measured shift was compared for Ge. No measured shift was compared for Rb.", "limits": "There is no silicon channel, gate metal or fixed charge, and the layer was put at the interface by hand. The potentials have no explicit long-range electrostatics. PET-MAD's energies favour large dipoles more than r²SCAN's do, so it probably exaggerates differences between layers. The slab's free faces can set its gap. The melt's height is fixed by an assumed volume for each oxide, which the added thickness mostly repeats.", "note": "This is one small glass. Its step scatters from glass to glass by 0.6 to 1.2 V, depending on the layer, so only the mean of many is a prediction. A state's shares are as the DFT code divides it among the atoms, and another division would give other shares.", "zero_of_the_shifts": "The blank only adds HfO₂ to HfO₂, which should shift nothing, yet its vacuum step lies 0.21 ± 0.05 V from that of the stack with no layer, for an unknown cause. So the zero of these shifts is unsure by about that much, and those from the blank were mostly more negative than the measured ones.", "threshold_shift_of_all_cells_V": {"mean": -0.811, "standard_error": 0.086, "cells": 125, "mean_from_the_stack_with_no_layer": -0.596}, "r2SCAN": {"vacuum_step_hafnia_less_silica_eV": -0.717, "slab_gap_eV": 3.728, "highest_filled_state_shares": {"Si": 0.0, "O": 0.96, "Hf": 0.04, "Rb": 0.0, "Ge": 0.0}, "lowest_empty_state_shares": {"Si": 0.0, "O": 0.5, "Hf": 0.45, "Rb": 0.01, "Ge": 0.04}, "threshold_shift_V": -0.543, "largest_force_left_eV_per_angstrom": 0.115, "dopants": {"Ge": {"effective_coordination_number": 4.25, "oxygen_bond_angstrom": 1.788, "share_of_its_oxygens_on_Si": 0.11, "share_of_its_oxygens_on_Hf": 0.89}, "Rb": {"effective_coordination_number": 6.08, "oxygen_bond_angstrom": 2.996, "share_of_its_oxygens_on_Si": 0.38, "share_of_its_oxygens_on_Hf": 0.77}}, "Si_O_Si_bridges": 43, "oxygens_on_one_Si": 10, "O_O_bonds": 0}, "structure_from_the_learned_potentials": {"cell_angstrom": [10.5, 10.5, 28.0], "elements": "Si O Si O O O O O O Si O O O O Si Si O Si O Si O O O O Si O Si Si O O Si O O Si Si Si O O O Si O Si O O O Si Si Si Si O O O O O O O O O O O Si Si O O Si O O Si O O O O O O O Hf Hf O O Hf O O O Hf O O Hf O Hf O O Hf O Hf O O Hf Hf O O Hf O O Hf O O O O Hf Hf Hf O O O O O Hf O Hf O O O O O O O O Hf Hf O O O Hf Hf Hf O O O O O O Hf Hf O Rb O Ge O O Rb O O Ge", "tags": "000101000011010100011110011110011111011001010010000110010001110111100011112121111121212121212111112212112121222211122122222112111221221212221222111111111", "positions_angstrom": [[9.522, 5.212, 6.501], [1.116, 10.161, 7.712], [8.882, 2.516, 6.494], [1.532, 10.285, 11.832], [2.77, 6.05, 5.669], [8.2, 4.47, 15.564], [8.828, 3.955, 5.717], [6.67, 3.954, 9.067], [2.35, 8.626, 5.786], [1.227, 9.735, 6.122], [8.149, 7.002, 15.184], [9.489, 5.604, 12.782], [7.623, 1.512, 6.227], [4.647, 8.187, 10.286], [9.323, 7.994, 6.441], [3.523, 4.396, 9.198], [2.025, 3.406, 5.406], [4.542, 7.228, 8.952], [2.175, 1.933, 7.457], [2.805, 0.568, 11.142], [9.365, 10.481, 10.64], [0.804, 1.89, 9.62], [2.53, 2.115, 11.518], [5.944, 7.46, 8.133], [6.15, 8.318, 6.753], [4.212, 10.478, 11.593], [7.138, 3.546, 14.745], [9.959, 7.603, 9.542], [2.824, 0.309, 9.543], [8.635, 5.38, 7.869], [1.447, 2.0, 6.0], [6.64, 9.9, 10.49], [6.771, 2.158, 10.818], [4.892, 9.071, 14.228], [9.855, 5.025, 11.326], [1.43, 2.987, 10.696], [1.71, 0.561, 5.279], [4.386, 3.097, 9.649], [5.675, 8.825, 12.758], [3.375, 7.465, 6.237], [9.518, 6.581, 5.658], [7.0, 2.09, 12.428], [7.717, 8.217, 6.333], [4.366, 5.738, 9.567], [3.365, 7.484, 7.862], [2.111, 4.739, 6.382], [0.095, 9.606, 11.294], [8.258, 4.146, 8.844], [6.875, 0.624, 7.393], [3.033, 4.495, 7.678], [9.944, 7.774, 7.947], [3.363, 8.581, 13.975], [0.333, 3.743, 11.583], [5.924, 9.937, 6.846], [8.842, 2.826, 8.092], [0.581, 8.642, 10.085], [4.935, 7.755, 5.782], [0.576, 4.932, 6.881], [10.242, 9.147, 5.752], [10.329, 6.218, 10.287], [8.117, 9.809, 9.802], [5.925, 2.629, 9.54], [5.98, 1.523, 8.386], [8.466, 8.198, 9.918], [5.316, 9.34, 11.25], [8.678, 4.382, 10.393], [8.074, 1.018, 12.904], [1.67, 0.915, 8.609], [10.326, 1.927, 6.122], [8.086, 10.448, 8.238], [2.168, 4.26, 10.036], [10.269, 8.798, 12.624], [4.849, 0.066, 14.923], [9.637, 3.533, 18.14], [1.308, 4.597, 22.717], [1.347, 8.837, 13.902], [8.314, 6.042, 21.186], [9.66, 0.771, 16.792], [6.793, 9.988, 16.968], [10.045, 7.214, 18.477], [9.926, 5.835, 16.981], [8.439, 9.524, 14.873], [6.557, 2.207, 20.711], [9.747, 1.565, 18.561], [1.302, 2.154, 22.654], [5.743, 8.192, 15.329], [3.057, 3.45, 22.293], [0.88, 10.315, 15.024], [6.558, 3.456, 22.297], [7.461, 3.545, 13.121], [4.812, 9.848, 22.713], [9.746, 5.964, 14.802], [10.055, 7.449, 20.696], [1.181, 10.417, 17.03], [8.185, 0.475, 19.133], [1.016, 0.793, 18.944], [8.892, 0.904, 14.778], [4.588, 2.147, 14.655], [6.562, 10.176, 20.9], [8.314, 9.854, 22.711], [1.06, 4.363, 17.546], [3.062, 4.92, 20.901], [3.023, 9.81, 16.906], [4.596, 2.997, 18.386], [10.058, 10.176, 20.89], [5.154, 8.92, 18.572], [3.056, 2.199, 20.705], [1.087, 5.926, 18.934], [4.812, 0.791, 21.191], [10.062, 8.703, 22.279], [1.309, 0.788, 21.178], [10.05, 2.203, 20.699], [1.31, 2.31, 16.795], [0.946, 4.528, 15.491], [8.158, 8.07, 17.649], [8.31, 2.161, 22.663], [4.812, 6.039, 21.19], [10.292, 2.27, 14.24], [3.063, 8.702, 22.283], [6.572, 7.455, 20.704], [3.065, 7.448, 20.701], [3.064, 10.172, 20.893], [4.806, 4.6, 22.721], [3.02, 4.144, 17.979], [6.281, 4.012, 18.058], [1.311, 7.406, 22.649], [2.719, 2.533, 14.314], [8.095, 4.709, 17.645], [7.006, 9.215, 18.875], [8.321, 7.411, 22.662], [6.561, 4.927, 20.908], [4.848, 1.059, 18.999], [8.309, 0.795, 21.185], [1.311, 6.034, 21.182], [4.817, 10.469, 17.229], [4.804, 2.157, 22.667], [7.329, 2.045, 15.348], [4.817, 7.407, 22.66], [8.311, 4.605, 22.718], [10.06, 4.921, 20.897], [8.362, 6.001, 19.094], [6.567, 8.704, 22.289], [10.057, 3.451, 22.289], [1.312, 9.848, 22.704], [6.563, 6.083, 12.254], [0.721, 7.263, 14.805], [7.498, 8.516, 15.896], [5.494, 1.883, 12.956], [4.546, 1.995, 16.708], [3.418, 7.085, 17.252], [0.523, 8.704, 17.743], [5.577, 3.919, 14.915], [1.188, 2.782, 15.071]]}, "structure_after_r2SCAN": {"cell_angstrom": [10.5, 10.5, 28.0], "elements": "Si O Si O O O O O O Si O O O O Si Si O Si O Si O O O O Si O Si Si O O Si O O Si Si Si O O O Si O Si O O O Si Si Si Si O O O O O O O O O O O Si Si O O Si O O Si O O O O O O O Hf Hf O O Hf O O O Hf O O Hf O Hf O O Hf O Hf O O Hf Hf O O Hf O O Hf O O O O Hf Hf Hf O O O O O Hf O Hf O O O O O O O O Hf Hf O O O Hf Hf Hf O O O O O O Hf Hf O Rb O Ge O O Rb O O Ge", "tags": "000101000011010100011110011110011111011001010010000110010001110111100011112121111121212121212111112212112121222211122122222112111221221212221222111111111", "positions_angstrom": [[9.522, 5.212, 6.501], [1.116, 10.161, 7.712], [8.882, 2.516, 6.494], [1.419, 10.356, 11.804], [2.77, 6.05, 5.669], [7.872, 4.311, 15.556], [8.828, 3.955, 5.717], [6.67, 3.954, 9.067], [2.35, 8.626, 5.786], [1.227, 9.735, 6.122], [7.855, 6.853, 15.123], [9.336, 5.504, 12.81], [7.623, 1.512, 6.227], [4.578, 8.193, 10.257], [9.323, 7.994, 6.441], [3.504, 4.409, 9.198], [2.025, 3.406, 5.406], [4.542, 7.228, 8.952], [2.175, 1.933, 7.457], [2.737, 0.567, 11.144], [9.304, 10.476, 10.646], [0.804, 1.909, 9.612], [2.523, 2.129, 11.513], [5.944, 7.46, 8.133], [6.15, 8.318, 6.753], [4.122, 10.434, 11.591], [6.884, 3.319, 14.739], [9.912, 7.601, 9.548], [2.811, 0.309, 9.545], [8.635, 5.38, 7.869], [1.447, 2.0, 6.0], [6.579, 9.866, 10.502], [6.638, 2.121, 10.825], [4.576, 8.885, 14.154], [9.793, 5.0, 11.353], [1.415, 3.005, 10.701], [1.71, 0.561, 5.279], [4.354, 3.1, 9.611], [5.476, 8.733, 12.75], [3.375, 7.465, 6.237], [9.518, 6.581, 5.658], [6.807, 1.957, 12.424], [7.717, 8.217, 6.333], [4.363, 5.739, 9.562], [3.365, 7.484, 7.862], [2.111, 4.739, 6.382], [0.043, 9.612, 11.29], [8.258, 4.146, 8.844], [6.875, 0.624, 7.393], [3.033, 4.495, 7.678], [9.944, 7.774, 7.947], [3.055, 8.418, 13.842], [0.338, 3.768, 11.609], [5.924, 9.937, 6.846], [8.842, 2.826, 8.092], [0.536, 8.639, 10.092], [4.935, 7.755, 5.782], [0.576, 4.932, 6.881], [10.242, 9.147, 5.752], [10.248, 6.232, 10.345], [8.064, 9.802, 9.808], [5.891, 2.641, 9.519], [5.98, 1.523, 8.386], [8.419, 8.197, 9.887], [5.234, 9.316, 11.243], [8.691, 4.31, 10.383], [7.869, 0.854, 12.854], [1.67, 0.915, 8.609], [10.326, 1.927, 6.122], [8.086, 10.448, 8.238], [2.15, 4.283, 10.039], [10.182, 8.747, 12.589], [4.482, -0.142, 14.88], [9.189, 3.235, 18.141], [0.586, 4.269, 22.724], [1.054, 8.666, 14.025], [7.592, 5.714, 21.194], [9.158, 0.54, 16.816], [6.202, 9.691, 16.99], [9.467, 6.954, 18.509], [9.49, 5.593, 17.017], [7.88, 9.388, 14.874], [5.835, 1.878, 20.718], [9.059, 1.275, 18.599], [0.58, 1.825, 22.662], [5.355, 7.914, 15.23], [2.335, 3.121, 22.3], [0.263, 10.131, 15.033], [5.836, 3.128, 22.305], [7.256, 3.393, 13.137], [4.09, 9.519, 22.721], [9.45, 5.779, 14.86], [9.333, 7.121, 20.703], [0.609, 10.197, 17.078], [7.497, 0.155, 19.135], [0.337, 0.526, 18.968], [8.676, 0.651, 14.703], [4.311, 1.954, 14.629], [5.84, 9.848, 20.908], [7.592, 9.526, 22.719], [0.621, 4.068, 17.617], [2.34, 4.592, 20.909], [2.44, 9.565, 16.7], [4.183, 2.689, 18.389], [9.336, 9.847, 20.897], [4.495, 8.651, 18.517], [2.334, 1.871, 20.713], [0.486, 5.622, 19.013], [4.09, 0.462, 21.199], [9.339, 8.374, 22.287], [0.587, 0.459, 21.186], [9.328, 1.875, 20.707], [0.941, 2.037, 16.795], [0.631, 4.334, 15.585], [7.604, 7.795, 17.636], [7.588, 1.833, 22.67], [4.09, 5.71, 21.197], [9.998, 2.162, 14.24], [2.341, 8.373, 22.291], [5.85, 7.126, 20.712], [2.343, 7.119, 20.708], [2.341, 9.844, 20.9], [4.084, 4.271, 22.729], [2.597, 3.866, 18.068], [5.935, 3.58, 18.049], [0.589, 7.078, 22.656], [2.435, 2.388, 14.326], [7.66, 4.416, 17.624], [6.347, 8.891, 18.867], [7.599, 7.082, 22.669], [5.838, 4.598, 20.915], [4.156, 0.753, 18.965], [7.587, 0.466, 21.192], [0.588, 5.705, 21.19], [4.234, 10.209, 17.158], [4.082, 1.828, 22.674], [7.118, 1.833, 15.328], [4.094, 7.078, 22.667], [7.589, 4.276, 22.726], [9.338, 4.592, 20.905], [7.755, 5.717, 19.075], [5.844, 8.376, 22.297], [9.335, 3.122, 22.296], [0.59, 9.519, 22.711], [6.329, 6.034, 12.652], [0.42, 7.102, 14.917], [7.05, 8.287, 15.885], [5.307, 1.735, 12.966], [4.176, 1.758, 16.671], [2.679, 6.91, 17.489], [-0.016, 8.442, 17.782], [5.32, 3.693, 14.923], [0.902, 2.602, 15.096]]}, "run_times": ["melt and quench of 2 cells with the learned potential PET-MAD, 64 runs (153 atoms): 1,929 to 5,661 s each on 4 vCPUs (AMD EPYC, Intel Xeon).", "r²SCAN relaxation, 128 runs (153 atoms): 96 to 841 s each on 16 vCPUs (AMD EPYC, Intel Xeon).", "HSE06 single point, 4 runs (153 atoms): 446 to 728 s each on 16 vCPUs (AMD EPYC, Intel Xeon)."]}